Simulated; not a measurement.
{"formula": "MnIrCl6", "space_group": "C2", "property": "band gap", "method": {"name": "HSE06, without phonons or spin–orbit coupling", "program": "dft", "known_error": "In our tests on 44 magnetic insulators of 3d metals, HSE06 missed the measured gap, mostly an edge of absorption, by 0.7 eV on average, and was usually too wide."}, "notes": ["The least direct gap is taken within one spin.", "HSE06 can hold up moments and open a false gap in a compound that is really a metal, as many with one d electron or a mixed valence are.", "HSE06 with spin–orbit coupling isn't set up here for magnets.", "Spin–orbit coupling, which is left out, may change this gap.", "An atomic sphere holds only a third to three quarters of a 4d or 5d ion's spin.", "Coordinates of k are in the reciprocal axes of the conventional cell.", "The remaining notes are on the crystal's structure and ground state.", "The magnetic orders were compared without spin–orbit coupling, which is strong on Ir, and can change which is lowest.", "r²SCAN+U+rVV10 can choose the wrong magnetic order, or give one to a crystal that really has none."], "caution": "The crystal's structure or ground state is in some doubt; see the notes after the results.", "values": {"band_gap_eV": 0.16, "gap_type": "indirect", "valence_top_at": "zone-boundary point k = (0, 1, 0)", "conduction_bottom_at": "Γ", "least_direct_gap_eV": 0.35, "least_direct_gap_at": "Γ", "band_gap_with_spin_orbit_eV": null, "sizes_of_the_largest_moments_within_atomic_spheres_μB": {"Mn": 4.4, "Ir": 0.53}}, "structure": {"cell": {"a": 6.133, "b": 10.605, "c": 5.992, "beta": 110.01}, "sites": [["Mn", "2a", 0, 0, 0], ["Ir", "2a", 0, 0.668, 0], ["Cl", "4c", 0.2304, 0.8251, 0.2413], ["Cl", "4c", 0.2336, 0.6655, 0.7655], ["Cl", "4c", 0.2377, 0.5137, 0.2399]], "relaxed_in": "r²SCAN+U+rVV10 (U = 1.7 eV on Mn)", "starting_structure": "a calculated one from the Open Quantum Materials Database"}, "ground_state": {"method": "r²SCAN+U+rVV10", "program": "dft", "energy_above_hull_meV_per_atom": 0, "band_gap_eV": 0.0, "band_gap_with_spin_orbit_eV": 0.0, "magnetic_order": "ferrimagnetic"}, "notes_on_the_results": {"notes": ["Both edges belong to the majority spin.", "The remaining notes are on the crystal's structure and ground state.", "The crystal comes out as a metal with its U, which suits insulators: a U favours moments, and an order of charges or orbitals that would open a gap can be missed."]}, "run_times": {"this_property": ["HSE06 single point with band energies, 3 runs (8 atoms, 100 k-points, spin-polarised): from 37 s (bands at 5 k-points) to 44 s (bands at 13 k-points) on 16 vCPUs (AMD EPYC), summing to 2.0 min.", "PBEsol+U single point, 6 runs (8 atoms, 20 k-points, spin-polarised): 5 to 7 s each on 4 vCPUs, summing to 38 s.", "PBEsol+U search for the lowest filling of the orbitals (8 atoms, 20 k-points, spin-polarised, light settings): 7 s on 4 vCPUs (AMD EPYC).", "Together these used 35 vCPU-minutes."]}}